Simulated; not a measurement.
{"formula": "Co2Al2Ge", "space_group": "P-3m1", "property": "phonon-limited electrical resistivity", "method": {"name": "Harmonic phonons and their coupling to the electrons by linear response in r²SCAN, without spin–orbit coupling, and then the Boltzmann equation, whose result our own script scales to the converged plasma energy", "program": "dft", "known_error": "In our tests it gave 0.35 to 1.6 times the measured resistivities of 37 compounds, and typically 0.85 times."}, "notes": ["The mesh of phonons stands for a supercell 12 Å wide. The electrons' smearing of 0.4 eV, with which the phonons were calculated, can hide a weak charge-density wave. For the sums over the Fermi surface, the phonons and their coupling were interpolated onto a much denser mesh.", "The resistivity that is given without an axis is the inverse of the conductivity's mean over directions, the mean free path is a mean too, and the plasma energy a root mean square.", "The wire is a square one along the best of three directions at right angles, whose walls scatter every electron diffusely. Wires in other directions may differ: in our two tests on cubic metals, they gave up to 7% more in NiAl, and about twice as much in ReO₃.", "Spin fluctuations are left out, and if they are strong here they would add to the resistivity.", "In our tests on 20 superconductors, λ in r²SCAN was typically 1.5 times the value inferred from experiment.", "The remaining notes are on the crystal's structure and ground state.", "r²SCAN puts the magnetic metals Cr, Fe and Co too low in energy beside many of their compounds, so one that has been made can seem unstable, most of all where that element is among its competing phases."], "caution": "Some of these results are doubtful; see the notes after them.", "structure": {"cell": {"a": 3.944, "c": 4.907}, "sites": [["Co", "2d", "1/3", "2/3", 0.1412], ["Al", "2d", "1/3", "2/3", 0.6409], ["Ge", "1a", 0, 0, 0]], "relaxed_in": "r²SCAN", "starting_structure": "a calculated one from the Alexandria database"}, "values": {"resistivity_300K_microohm_cm": 11, "resistivity_by_axis_300K_microohm_cm": {"a": 9.8, "c": 17}, "resistivity_rise_300K_percent_per_K": 0.39, "resistivity_77K_microohm_cm": 1.2, "resistivity_of_8nm_wire_along_best_of_three_axes_300K_microohm_cm": 19, "current_weighted_mean_free_path_300K_nm": 10, "drude_lifetime_300K_fs": 18, "electronic_thermal_conductivity_by_wiedemann_franz_300K_W_per_m_K": 64, "plasma_energy_eV": 4.8, "plasma_energy_by_axis_eV": {"a": 5.3, "c": 3.8}, "root_mean_square_fermi_speed_1e6_m_per_s": 0.45, "states_of_both_spins_at_fermi_level_per_eV_per_atom": 0.57, "electron_phonon_coupling_lambda": 0.22, "transport_electron_phonon_coupling": 0.24, "phonon_energy_below_which_half_of_the_transport_coupling_lies_meV": 24, "phonon_energy_below_which_half_of_the_resistivity_at_77K_lies_meV": 20}, "ground_state": {"method": "r²SCAN", "program": "dft", "energy_above_hull_meV_per_atom": 122, "magnetic_order": "none"}, "notes_on_the_results": {"notes": ["In μΩ cm, the resistivity is 1207 times the transport coupling, λ_tr, over the square of the plasma energy in eV, times 0.92 for how fully 300 K excites the phonons, and times 0.98 for the rest: the current favours the states that scatter least, and the bands change within kT of the Fermi level. The rise with temperature and the value at 77 K are by Ziman's formula, which at 77 K lay 10 to 80% above the full Boltzmann equation in our tests.", "The mean free path isn't scaled to the converged plasma energy, and its convergence with the mesh for the Fermi surface wasn't checked. With an eighth of the points on the mesh for the Fermi surface, the resistivity comes out 1% lower, and the wire's differs by 1%. The full mesh's density of states is within 3% of the converged one. The phonons' own mesh wasn't refined. At q = (0.5, 0, 0) and q = (0.5, 0, 0.5) in the reciprocal axes of the cell that is given, where a distortion would double the primitive cell, the phonons are merely interpolated, so an instability there could be missed."]}, "run_times": {"this_property": ["r²SCAN single point, 2 runs (5 atoms): 6 s (144 k-points) and 13 s (1,690 k-points) on 4 vCPUs (Intel Xeon).", "r²SCAN relaxation (5 atoms, 800 k-points, 3 steps): 12 s on 4 vCPUs (Intel Xeon).", "r²SCAN DFPT electron–phonon coupling with its ground state, Boltzmann resistivity and Eliashberg equations (5 atoms, 486 k-points, 18-point q-mesh, 9,216-point fine k- and q-mesh): 23 min on 16 vCPUs (Intel Xeon).", "Together these used 6.3 vCPU-hours."]}}